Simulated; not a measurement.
{"formula": "C4H6S3", "space_group": "P2_1/c", "property": "refractive index and optical absorption", "method": {"name": "r²SCAN+rVV10 by independent particles, moved to HSE06's gap, without excitons, local fields, phonons or spin–orbit coupling", "program": "dft", "known_error": "In our tests on three crystals of molecules or rare-gas atoms the refractive index was 6 to 9% too high, partly because their relaxed cells are denser than the measured ones."}, "notes": ["Local fields, which are strong in a molecule or a molecular ion, would lower the index most along its bonds, and can halve the birefringence.", "The onsets rest on HSE06's gap, which is too narrow in such crystals, and leave out excitons, which lower a real edge and so take back much of that error, or reverse it. In our two tests, that gap lay 0.3 and 0.4 eV above the measured edge of absorption.", "Coordinates of k are in the reciprocal axes of the conventional cell.", "The remaining notes are on the crystal's structure and ground state.", "In a crystal of molecules, the gap in r²SCAN+rVV10 was typically 35 to 45% narrower than by G₀W₀ in our tests."], "values": {"refractive_index_at_long_wavelengths": 1.97, "electronic_permittivity": 3.86, "refractive_index_at_589_nm": 2.06, "refractive_index_at_589_nm_by_polarisation": {"nearly perpendicular to the bc plane": 1.94, "along b": 2.1, "at 4° from c": 2.13}, "birefringence_at_long_wavelengths": 0.155, "birefringence_at_589_nm": 0.188, "abbe_number": 12, "onset_of_direct_absorption_at_1_per_μm_eV": 3.41, "onset_above_band_gap_eV": 0.09, "onset_of_direct_absorption_at_10_per_μm_eV": 3.55, "direct_absorption_at_589_nm_per_μm": 0, "efficiency_of_an_ideal_solar_cell_0.5_μm_thick_by_direct_absorption_percent": 1.6}, "structure": {"cell": {"a": 5.894, "b": 10.232, "c": 11.877, "beta": 120.34}, "sites": [["C", "4e", 0.0033, 0.0209, 0.2988], ["C", "4e", 0.1672, 0.0632, 0.24], ["C", "4e", 0.2102, 0.545, 0.6662], ["C", "4e", 0.3665, 0.6937, 0.8975], ["H", "4e", 0.0326, 0.6024, 0.1529], ["H", "4e", 0.0248, 0.5885, 0.5921], ["H", "4e", 0.0611, 0.1418, 0.1705], ["H", "4e", 0.1865, 0.0185, 0.7754], ["H", "4e", 0.314, 0.5086, 0.6181], ["H", "4e", 0.3543, 0.1041, 0.315], ["S", "4e", 0.1609, 0.6007, 0.9281], ["S", "4e", 0.4202, 0.6766, 0.769], ["S", "4e", 0.4673, 0.1869, -0.0034]], "relaxed_in": "r²SCAN+rVV10", "starting_structure": "a measured one from the Crystallography Open Database"}, "ground_state": {"method": "r²SCAN+rVV10", "program": "dft", "energy_above_hull_meV_per_atom": 113, "magnetic_order": "none"}, "notes_on_the_results": {"notes": ["Every transition is moved up by 0.81 eV, which makes the least direct gap 3.38 eV, as in HSE06. The band gap in HSE06 is 3.33 eV, and without phonons nothing is absorbed between the two.", "The transition across r²SCAN+rVV10's least direct gap, at the zone-boundary point k = (0.5, 0, −1), is forbidden or nearly so: its Kane energy 2|p|²/m is under 0.01 eV. The first transition at that point whose mean Kane energy is 1 eV or more lies 0.76 eV higher.", "Some polarisation reaches 1 per μm at 3.39 eV, and at 3.48 eV all of them do, a spread of 0.08 eV. The first polarisation lies along b and the last at 10° from a, 90° apart.", "Up to 10 eV, the mean ε₂, smoothed by 0.1 eV, has peaks of 4.1 at 4.2 eV, 0.89 at 5.4 eV, 2.6 at 6.7 eV and 3.1 at 7.7 eV."]}, "run_times": {"this_property": ["HSE06 single point with band energies (52 atoms, 16 k-points, bands at 7 k-points): 26 s on 32 vCPUs (Intel Xeon).", "r²SCAN+rVV10 single point with independent-particle optics (52 atoms, 36 k-points, 18-point k-mesh for the optics, 220 bands, k·p interpolation between the k-points): 48 s on 16 vCPUs (AMD EPYC).", "r²SCAN+rVV10 single point with independent-particle optics (52 atoms, 36 k-points, 1 k-point for the optics, 77 empty bands): 25 s on 16 vCPUs (AMD EPYC).", "Together these used 33 vCPU-minutes."]}}